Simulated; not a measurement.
{"molecule": "InH3", "what": "The cross section and rate for the ionisation of indium trihydride by electrons, with its polarisability, in the gas", "formula": "H3In", "about": "Each species is calculated as one molecule in vacuum, in its lowest form found. Molecules are chosen to fill series, and some have never been made.", "series": ["The ions of MH3, in the gas", "The ions of InH2X, in the gas", "The ions of InX3, in the gas", "The ions of InHₙ, in the gas", "The ions of InH₃₋ₙMeₙ, in the gas", "The ions of InH₃₋ₙEtₙ, in the gas", "The ions of InH₃₋ₙ(iPr)ₙ, in the gas", "The ions of InH₃₋ₙ(tBu)ₙ, in the gas", "The ions of InH₃₋ₙFₙ, in the gas", "The ions of InH₃₋ₙClₙ, in the gas", "The ions of InH₃₋ₙBrₙ, in the gas", "The ions of InH₃₋ₙIₙ, in the gas", "The ions of InH₃₋ₙ(NH2)ₙ, in the gas", "The ions of InH₃₋ₙ(NHMe)ₙ, in the gas", "The ions of InH₃₋ₙ(NMe2)ₙ, in the gas", "The ions of InH₃₋ₙ(NEtMe)ₙ, in the gas", "The ions of InH₃₋ₙ(OH)ₙ, in the gas", "The ions of InH₃₋ₙ(OMe)ₙ, in the gas", "The ions of InH₃₋ₙ(OEt)ₙ, in the gas", "The ions of InH₃₋ₙ(OiPr)ₙ, in the gas", "The ions of InH₃₋ₙ(SMe)ₙ, in the gas"], "method": {"structure": "The lowest form found of the neutral, a singlet, from starts that the learned potential OrbMol-v2 proposed. It was relaxed in ωB97X-D3(BJ), in PySCF.", "cross_section": "The binary-encounter-Bethe (BEB) model of Kim and Rudd (Phys. Rev. A 50, 3954), a formula with no fitted constant, on the binding and kinetic energies of Hartree–Fock orbitals from PySCF 2.15.1. Those are in def2-TZVP. The level with the largest share (100%) of the orbital that ωB97X-D3(BJ)'s ion lacks is moved to ωB97M-V's vertical ionisation energy, as is any that lies above that, and the others keep Hartree–Fock's energies, which are often too deep. The rates depend strongly on those levels, so they're rougher than the peak. It's the total over all the ions that a collision gives, but leaves out excitation followed by autoionisation. Orbitals of like energies are listed together. Atoms beyond Ne have that basis uncontracted, and SBKJC core potentials, after Huo and Kim (Chem. Phys. Lett. 319, 576). Ionisation from those cores is left out.", "on_G₀W₀'s_levels": "The same sum, on ωB97X-D3(BJ)'s orbitals in that basis, with their binding energies from PySCF's G₀W₀ (density-fitted, by analytic continuation), and with no level moved. Each estimates a band of the photoelectron spectrum, without spin–orbit coupling, though beyond about 20 eV a real band often breaks up into satellites. Levels that DFT puts deeper than 40 eV only keep DFT's energies, and are marked so. A level's make-up is Löwdin's, in the free atoms' orbitals.", "dipole_and_polarisability": "ωB97M-V without its VV10 term, in PySCF, with all electrons in x2c-TZVPPall and diffuse functions. The polarisability is the electronic part alone, from the dipole in small static fields."}, "checks_against_measurements": ["On 13 measured peak cross sections of main-group molecules (etchants, CO2 and halides of Si, Ga, Ge and Sn), BEB on Hartree–Fock's levels is off by a mean of 1.54 Å² (20.6%), and it misses the limits that were set beforehand (20% in values, 50% in their differences, and 85% of those with the right sign). Its mean signed error is -9.8%, and its largest is 3.71 Å². Its differences between related molecules are 38% off, and 10 of the 11 that are clearly not zero have the right sign. On those 13, BEB on G₀W₀'s levels is off by 22.7%, and misses the limits too. On 7 more (alcohols, oxides of nitrogen and C2H2), which are too few to judge, the two are off by 12.5% and 20.6%, or 16.1% and 19.5% with a rough value for SiMe4.", "The rates, and the cross sections away from the peak, aren't checked.", "On 240 measured photoelectron bands up to 20 eV, of 50 small closed-shell molecules with no metal (matched in order), G₀W₀ is off by a mean of 0.24 eV (1.6%) and at most 1.0 eV, which passes the limit of 3% that was set beforehand. On 58 measured first bands of closed shells, many with heavy atoms, G₀W₀ is off by a mean of 0.15 eV (1.3%) and at most 0.5 eV, which passes the limit of 3% that was set beforehand. Radicals' aren't checked.", "On 16 measured polarisabilities (of hydrides, halides, three metallocenes and OsO4), ωB97M-V is off by a mean of 0.31 Å³ (3.6%), which passes the limit of 6% that was set beforehand, as do its trends. It had no case like this one, so this counts as unchecked."], "vertical_ionisation_energy_eV": {"ωB97M-V": 10.68, "PBE0-D3(BJ)": 10.46, "r²SCAN-D4": 10.39, "B2GP-PLYP-D3(BJ)": 10.53, "CCSD(T)": 10.62}, "Hartree–Fock_orbitals_[binding_eV,kinetic_eV,electrons]": [[11.0, 18.2, 4, "moved to the ionisation energy"], [15.2, 15.6, 2], [28.0, 121.5, 10], [97.4, 89.6, 6], [144.7, 59.7, 2]], "BEB_cross_section_Å²": {"12 eV": 0.401, "15 eV": 1.28, "20 eV": 2.65, "30 eV": 4.19, "50 eV": 5.39, "70 eV": 5.56, "100 eV": 5.33, "200 eV": 4.27, "500 eV": 2.61, "1000 eV": 1.62}, "its_peak": {"eV": 68, "Å²": 5.56}, "BEB_rate_coefficient_for_Maxwellian_electrons_m³_per_s": {"kT = 2 eV": {"value": 2e-16, "with_the_methods'_highest_and_lowest_ionisation_energies": [2e-16, 2.4e-16]}, "kT = 3 eV": {"value": 1.6e-15, "with_the_methods'_highest_and_lowest_ionisation_energies": [1.6e-15, 1.8e-15]}, "kT = 5 eV": {"value": 9.5e-15, "with_the_methods'_highest_and_lowest_ionisation_energies": [9.5e-15, 1e-14]}, "kT = 10 eV": {"value": 4.4e-14, "with_the_methods'_highest_and_lowest_ionisation_energies": [4.4e-14, 4.7e-14]}}, "on_G₀W₀'s_levels": {"G₀W₀_levels_[binding_eV,kinetic_eV,electrons,make-up]": [[10.8, 19.0, 4, "66% H 1s, 29% In 5p"], [14.7, 16.8, 2, "54% In 5s, 44% H 1s"], [24.8, 120.0, 10, "99% In 4d"], [85.2, 89.9, 6, "100% In 4p", "DFT's"], [128.4, 60.5, 2, "99% In 4s", "DFT's"]], "BEB_cross_section_Å²": {"12 eV": 0.359, "15 eV": 1.23, "20 eV": 2.61, "30 eV": 4.27, "50 eV": 5.57, "70 eV": 5.78, "100 eV": 5.58, "200 eV": 4.52, "500 eV": 2.78, "1000 eV": 1.73}, "its_peak": {"eV": 70, "Å²": 5.78}, "BEB_rate_coefficient_for_Maxwellian_electrons_m³_per_s": {"kT = 2 eV": 1.9e-16, "kT = 3 eV": 1.5e-15, "kT = 5 eV": 9.3e-15, "kT = 10 eV": 4.5e-14}, "agreement": "Its first level, at 10.77 eV, is within 1% of ωB97M-V's vertical ionisation energy without its spin–orbit shift. Its peak is 4% above that on Hartree–Fock's levels, and its rate at kT = 3 eV is 4% below theirs."}, "in_ωB97M-V": {"dipole_moment_D": 0.01, "mean_polarisability_Å³": 5.96}, "atoms_in_ωB97X-D3(BJ)_Å": "In 0.000 0.000 0.000; H -1.160 -0.650 -1.090; H 1.625 -0.561 -0.039; H -0.466 1.207 1.132", "run_times": ["ωB97X-D3(BJ) relaxations of a neutral species, with its vibrations, and its single points in four functionals and with spin–orbit coupling, and its ions at that structure, its Hartree–Fock orbitals and its dipole in small fields, in PySCF (4 atoms): 61 s on 4 vCPUs (AMD EPYC).", "ωB97X-D3(BJ) single points of a neutral and its cation, with the neutral's Hartree–Fock orbitals and G0W0 levels, in PySCF (4 atoms): 15 s on 4 vCPUs (AMD EPYC)."]}